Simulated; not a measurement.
{"series": "Ions by the loss of H from MoOₙH2, in the gas", "what_changes": "the number of O ligands, n", "about": "These values are gathered from the members' own records, and the series may have further members that aren't given here. A pair of members is compared in the methods that have both. The methods disagree on it if two put it in opposite orders, each by more than any stated margin, and it's otherwise too close to tell if one is within that margin. Signs are counted likewise. A percentage is null where the mean size is within the margin. Agreement between methods doesn't show that they're right.", "quantities": [{"quantity": "the threshold at 0 K of dissociative attachment, with the electron on what is lost, in eV", "methods_and_checks": ["A threshold is the least energy that an electron has to bring for the parts at rest, with no barrier or resonance calculated, and a negative one means that the step gives out energy. Single points in PySCF, in a triple-zeta basis with diffuse functions (quadruple zeta for CCSD(T)), on ωB97X-D3(BJ) structures, with a shared spin–orbit shift and, unless the value is vertical, zero-point energy. A member may never have been made. Each ion has the lowest form that any start reached. Other isomers weren't searched for, and may lie lower. Thresholds of attachment aren't checked against measurements."], "members": [{"member": "e⁻ + MoH2 → MoH + H⁻", "ωB97M-V": 1.68, "PBE0-D3(BJ)": 1.72, "r²SCAN-D4": 1.69, "B2GP-PLYP-D3(BJ)": 1.84, "CCSD(T)": 1.66}, {"member": "e⁻ + Mo(O)H2 → Mo(O)H + H⁻", "ωB97M-V": 2.22, "PBE0-D3(BJ)": 2.26, "r²SCAN-D4": 2.22, "B2GP-PLYP-D3(BJ)": 2.41, "CCSD(T)": 2.25}, {"member": "e⁻ + MoO2H2 → MoO2H + H⁻", "ωB97M-V": 2.21, "PBE0-D3(BJ)": 2.31, "r²SCAN-D4": 2.31, "B2GP-PLYP-D3(BJ)": 2.49, "CCSD(T)": 2.32}], "agreement": {"margin": 0.05, "all methods": {"on_each_member's_sign": {"agree": 3, "disagree": 0}, "on_each_pair's_order": {"agree": 2, "disagree": 0, "too_close_to_tell": 1}}, "PBE0-D3(BJ) against ωB97M-V": {"on_each_member's_sign": {"agree": 3, "disagree": 0}, "on_each_pair's_order": {"agree": 2, "disagree": 0, "too_close_to_tell": 1}, "mean_difference": 0.06, "mean_absolute_difference_as_percent_of_the_mean_size": 2.9, "mean_absolute_difference_in_changes_between_members_as_percent_of_their_mean_size": 11.1}, "r²SCAN-D4 against ωB97M-V": {"on_each_member's_sign": {"agree": 3, "disagree": 0}, "on_each_pair's_order": {"agree": 2, "disagree": 0, "too_close_to_tell": 1}, "mean_difference": 0.0367, "mean_absolute_difference_as_percent_of_the_mean_size": 1.8, "mean_absolute_difference_in_changes_between_members_as_percent_of_their_mean_size": 18.5}, "B2GP-PLYP-D3(BJ) against ωB97M-V": {"on_each_member's_sign": {"agree": 3, "disagree": 0}, "on_each_pair's_order": {"agree": 2, "disagree": 0, "too_close_to_tell": 1}, "mean_difference": 0.21, "mean_absolute_difference_as_percent_of_the_mean_size": 10.3, "mean_absolute_difference_in_changes_between_members_as_percent_of_their_mean_size": 22.2}, "CCSD(T) against ωB97M-V": {"on_each_member's_sign": {"agree": 3, "disagree": 0}, "on_each_pair's_order": {"agree": 2, "disagree": 0, "too_close_to_tell": 1}, "mean_difference": 0.04, "mean_absolute_difference_as_percent_of_the_mean_size": 2.6, "mean_absolute_difference_in_changes_between_members_as_percent_of_their_mean_size": 24.1}}}, {"quantity": "the threshold at 0 K of dissociative ionisation, in eV", "methods_and_checks": ["A threshold is the least energy that an electron has to bring for the parts at rest, with no barrier or resonance calculated, and a negative one means that the step gives out energy. Single points in PySCF, in a triple-zeta basis with diffuse functions (quadruple zeta for CCSD(T)), on ωB97X-D3(BJ) structures, with a shared spin–orbit shift and, unless the value is vertical, zero-point energy. A member may never have been made. Each ion has the lowest form that any start reached. Other isomers weren't searched for, and may lie lower. The check that follows covers only the members that are marked as within it. On 16 measured thresholds of dissociative ionisation (of halomethanes, three hydrides and three carbonyls), ωB97M-V is off by a mean of 0.25 eV (2.1%), which passes the limit of 3% that was set beforehand, as do its trends."], "members": [{"member": "e⁻ + MoH2 → MoH⁺ + H + 2 e⁻", "ωB97M-V": 9.92, "PBE0-D3(BJ)": 10.02, "r²SCAN-D4": 10.29, "B2GP-PLYP-D3(BJ)": 9.9, "CCSD(T)": 10.03}, {"member": "e⁻ + Mo(O)H2 → Mo(O)H⁺ + H + 2 e⁻", "ωB97M-V": 10.84, "PBE0-D3(BJ)": 10.8, "r²SCAN-D4": 10.91, "B2GP-PLYP-D3(BJ)": 10.7, "CCSD(T)": 10.8}, {"member": "e⁻ + MoO2H2 → MoO2H⁺ (rearranged) + H + 2 e⁻", "note": "MoO2H⁺ has 1 stretched or broken Mo–H bond (2.69 Å) and 1 new O–H contact at a bonding distance (0.97 Å). So this value isn't comparable with an intact ion's. ωB97M-V is 0.43 eV from CCSD(T) for this value, so the main value is unsure.", "ωB97M-V": 10.78, "PBE0-D3(BJ)": 10.82, "r²SCAN-D4": 11.3, "B2GP-PLYP-D3(BJ)": 11.22, "CCSD(T)": 11.21}], "agreement": {"margin": 0.05, "all methods": {"on_each_member's_sign": {"agree": 3, "disagree": 0}, "on_each_pair's_order": {"agree": 2, "disagree": 1}}, "PBE0-D3(BJ) against ωB97M-V": {"on_each_member's_sign": {"agree": 3, "disagree": 0}, "on_each_pair's_order": {"agree": 2, "disagree": 0, "too_close_to_tell": 1}, "mean_difference": 0.0333, "mean_absolute_difference_as_percent_of_the_mean_size": 0.6, "mean_absolute_difference_in_changes_between_members_as_percent_of_their_mean_size": 15.2}, "r²SCAN-D4 against ωB97M-V": {"on_each_member's_sign": {"agree": 3, "disagree": 0}, "on_each_pair's_order": {"agree": 2, "disagree": 1}, "mean_difference": 0.32, "mean_absolute_difference_as_percent_of_the_mean_size": 3.0, "mean_absolute_difference_in_changes_between_members_as_percent_of_their_mean_size": 48.9}, "B2GP-PLYP-D3(BJ) against ωB97M-V": {"on_each_member's_sign": {"agree": 3, "disagree": 0}, "on_each_pair's_order": {"agree": 2, "disagree": 1}, "mean_difference": 0.0933, "mean_absolute_difference_as_percent_of_the_mean_size": 1.9, "mean_absolute_difference_in_changes_between_members_as_percent_of_their_mean_size": 63.0}, "CCSD(T) against ωB97M-V": {"on_each_member's_sign": {"agree": 3, "disagree": 0}, "on_each_pair's_order": {"agree": 2, "disagree": 1}, "mean_difference": 0.167, "mean_absolute_difference_as_percent_of_the_mean_size": 1.8, "mean_absolute_difference_in_changes_between_members_as_percent_of_their_mean_size": 51.1}}}, {"quantity": "the threshold at 0 K of dissociative attachment, with the electron on what remains, in eV", "methods_and_checks": ["A threshold is the least energy that an electron has to bring for the parts at rest, with no barrier or resonance calculated, and a negative one means that the step gives out energy. Single points in PySCF, in a triple-zeta basis with diffuse functions (quadruple zeta for CCSD(T)), on ωB97X-D3(BJ) structures, with a shared spin–orbit shift and, unless the value is vertical, zero-point energy. A member may never have been made. Each ion has the lowest form that any start reached. Other isomers weren't searched for, and may lie lower. Thresholds of attachment aren't checked against measurements."], "members": [{"member": "e⁻ + MoH2 → MoH⁻ + H", "note": "The methods disagree on the spin of MoH⁻: the septet is lower in PBE0-D3(BJ) and r²SCAN-D4, by up to 0.05 eV. The relaxed MoH⁻ is taken as the quintet in every method. In the reference determinant of CCSD(T), MoH⁻ is a mixture of spins (⟨S²⟩ is 6.57, against 6.00 for a pure quintet), which makes CCSD(T) and B2GP-PLYP-D3(BJ) less sure.", "ωB97M-V": 1.91, "PBE0-D3(BJ)": 1.95, "r²SCAN-D4": 2.01, "B2GP-PLYP-D3(BJ)": 1.93, "CCSD(T)": 1.81}, {"member": "e⁻ + Mo(O)H2 → Mo(O)H⁻ + H", "note": "The triplet of Mo(O)H⁻ lies too close to its quintet to be sure of its spin.", "ωB97M-V": 1.79, "PBE0-D3(BJ)": 1.63, "r²SCAN-D4": 1.62, "B2GP-PLYP-D3(BJ)": 1.84, "CCSD(T)": 1.77}, {"member": "e⁻ + MoO2H2 → MoO2H⁻ + H", "ωB97M-V": 0.65, "PBE0-D3(BJ)": 0.65, "r²SCAN-D4": 0.86, "B2GP-PLYP-D3(BJ)": 0.97, "CCSD(T)": 0.83}], "agreement": {"margin": 0.05, "all methods": {"on_each_member's_sign": {"agree": 3, "disagree": 0}, "on_each_pair's_order": {"agree": 2, "disagree": 0, "too_close_to_tell": 1}}, "PBE0-D3(BJ) against ωB97M-V": {"on_each_member's_sign": {"agree": 3, "disagree": 0}, "on_each_pair's_order": {"agree": 3, "disagree": 0}, "mean_difference": -0.04, "mean_absolute_difference_as_percent_of_the_mean_size": 4.6, "mean_absolute_difference_in_changes_between_members_as_percent_of_their_mean_size": 15.9}, "r²SCAN-D4 against ωB97M-V": {"on_each_member's_sign": {"agree": 3, "disagree": 0}, "on_each_pair's_order": {"agree": 3, "disagree": 0}, "mean_difference": 0.0467, "mean_absolute_difference_as_percent_of_the_mean_size": 11.0, "mean_absolute_difference_in_changes_between_members_as_percent_of_their_mean_size": 30.2}, "B2GP-PLYP-D3(BJ) against ωB97M-V": {"on_each_member's_sign": {"agree": 3, "disagree": 0}, "on_each_pair's_order": {"agree": 3, "disagree": 0}, "mean_difference": 0.13, "mean_absolute_difference_as_percent_of_the_mean_size": 9.0, "mean_absolute_difference_in_changes_between_members_as_percent_of_their_mean_size": 23.8}, "CCSD(T) against ωB97M-V": {"on_each_member's_sign": {"agree": 3, "disagree": 0}, "on_each_pair's_order": {"agree": 2, "disagree": 0, "too_close_to_tell": 1}, "mean_difference": 0.02, "mean_absolute_difference_as_percent_of_the_mean_size": 6.9, "mean_absolute_difference_in_changes_between_members_as_percent_of_their_mean_size": 22.2}}}]}